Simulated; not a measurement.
{"formula": "CsLiP2O6", "space_group": "Fdd2", "property": "orbital make-up of the electronic states", "method": {"name": "r²SCAN, with Löwdin's projections of the states", "program": "our DFT code", "known_error": "In our tests on 61 crystals, our DFT code and VASP agreed within 0.05 eV on a centre and 1 point on a share nine times in ten, but another choice of orbitals often changes a share by 10 to 60% of itself, and typically moves a centre by 0.1 eV, or by 0.3 for an early metal's d and 0.7 for a metal's p."}, "notes": ["Our DFT code projects the states on free atoms' orbitals, made orthogonal by Löwdin's method, and our own script averages over energy, so counts and shares are approximate.", "A shell's centre is the mean energy of the middle 80% of its filled states, over all its element's atoms, and its marks are the means around their 10% and 90% points. Its count includes its share of the bonds, so a formally empty shell has one too.", "What a shell has below the lowest energy that is counted, as in the 2s bands of N, O and F, is left out, so its count can be short.", "Energies are from the valence-band top, and states are counted down to −12 eV, or −17 for Cs 5p. A shell may have gaps between its marks, so its centre is a mean and needn't be a level. Weight in a distant band can pull a mark far out, and the centre too.", "The shares of the highest filled and the lowest empty state are means over any states that are degenerate with them. Those within 0.3 eV can differ, since a flatter band nearby can outweigh that state.", "The empty d shell of Cs isn't projected on, so the other atoms' shares take in part of that weight.", "These states are calculated without spin–orbit coupling, which would split Cs 5p.", "The remaining notes are on the crystal's structure and ground state.", "The gap in r²SCAN is typically 20 to 30% too narrow, by our tests."], "caution": "Some of these results are doubtful; see the notes after them.", "structure": {"cell": {"a": 18.998, "b": 19.505, "c": 13.185}, "sites": [["Cs", "16b", 0.0014, 0.1281, 0], ["Cs", "16b", 0.1239, 0.2706, 0.7704], ["Li", "16b", 0.0199, 0.0942, 0.2793], ["Li", "16b", 0.1027, 0.0127, 0.8045], ["P", "16b", 0.0096, 0.3413, 0.0013], ["P", "16b", 0.0207, 0.387, 0.2182], ["P", "16b", 0.0792, 0.2469, 0.2548], ["P", "16b", 0.1194, 0.4738, 0.7213], ["O", "16b", 0.0113, 0.3881, 0.9128], ["O", "16b", 0.0199, 0.3059, 0.2408], ["O", "16b", 0.0276, 0.39, 0.0964], ["O", "16b", 0.0436, 0.1817, 0.2285], ["O", "16b", 0.0501, 0.0874, 0.7477], ["O", "16b", 0.0536, 0.2784, 0.003], ["O", "16b", 0.0626, 0.426, 0.6894], ["O", "16b", 0.0707, 0.1794, 0.529], ["O", "16b", 0.0847, 0.4201, 0.2603], ["O", "16b", 0.0877, 0.2539, 0.3761], ["O", "16b", 0.1015, 0.0332, 0.2871], ["O", "16b", 0.1041, 0.016, 0.9532]], "relaxed_in": "r²SCAN", "starting_structure": "a measured one from the Crystallography Open Database"}, "values": {"filled_shells": {"Cs 5p": {"electrons_per_atom": 6.0, "centre_eV": -5.48, "lower_mark_eV": -6.0, "upper_mark_eV": -4.2}, "P 3p": {"electrons_per_atom": 1.2, "centre_eV": -5.34, "lower_mark_eV": -9.9, "upper_mark_eV": -1.7}, "O 2p": {"electrons_per_atom": 5.1, "centre_eV": -2.57, "lower_mark_eV": -6.8, "upper_mark_eV": -0.3}}, "shares_within_0.3_eV_of_the_valence_band_top_percent": {"O 2p": 97, "P 3p": 1, "the rest": 2}, "shares_within_0.3_eV_of_the_conduction_band_bottom_percent": {"O 2p": 4, "the rest": 96}, "shares_of_the_highest_filled_state_percent": {"O 2p": 97, "P 3p": 1, "the rest": 2}, "shares_of_the_lowest_empty_state_percent": {"O 2p": 2, "the rest": 98}}, "ground_state": {"method": "r²SCAN", "program": "our DFT code", "energy_above_hull_meV_per_atom": 0, "magnetic_order": "none"}, "notes_on_the_results": {"notes": ["The highest energy at which Cs 5p holds most of the states is −5.43 eV, with no empty range between that and the next filled states.", "The rest of the states lies in shells that aren't named, such as most elements' outer s, or in no orbital, as between the atoms. At the conduction-band bottom it is so large that the named shells are a poor description. Most metals' empty p shells aren't projected on, so their neighbours' counts and shares take in part of that weight."]}, "run_times": {"this_property": ["Our DFT code, r²SCAN single point with density of states (80 atoms, 3×3×3 k-mesh, 6×6×6 k-mesh for the density of states): 11 min on 16 vCPUs (AMD EPYC)."]}}